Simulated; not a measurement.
{"formula": "Ca2MnRh4P3", "space_group": "P-4m2", "property": "magnetic ground state among collinear orders", "method": {"name": "r²SCAN", "program": "dft", "known_error": "On metals of V to Ni other than oxides and halides in our tests, it told rightly whether a magnet has a net moment or is an antiferromagnet in 82 of 96, made strong magnets' net moments 14% too large on average, and gave moments to 13 of 22 that have no magnetic order. Its competing phases and elements may have used any of our builds. Put on one zero, their energies agreed within 0.13 meV per atom in nine of ten, but about one magnetic run in fifty ended in another state."}, "notes": ["The moments are spins alone, and a site's is that within a sphere whose radius is about 0.4 of its atom's shortest bond.", "Plain r²SCAN's moments in the antiferromagnetic metals that we tested were about right where the measured ones are large, but 1 to 2 μB too high where those are about 2 μB or less. Plain r²SCAN also gives moments, small or large, to many metals that have no magnetic order."], "caution": "Some of these results are doubtful; see the notes after them.", "values": {"magnetic_order": "antiferromagnetic", "kind_of_order_is_decided_in_this_method": true, "net_moment_μB_per_formula_unit": 0.0, "site_moments_μB": {"Mn": [3.56, -3.56]}, "list_of_orders": [{"order": "the ground state's order (spins opposed in all of the Mn–Mn pairs at 4.01 Å and all at 10.10 Å)", "energy_meV_per_magnetic_atom": -193}, {"order": "spins opposed in all of the Mn–Mn pairs at 4.01 Å and half at 10.10 Å", "energy_meV_per_magnetic_atom": -158}, {"order": "spins opposed in all of the Mn–Mn pairs at 4.01 Å and none at 10.10 Å", "energy_meV_per_magnetic_atom": -145}, {"order": "spins opposed in half of the Mn–Mn pairs at 4.01 Å and none at 10.10 Å", "energy_meV_per_magnetic_atom": -63}, {"order": "parallel spins", "energy_meV_per_magnetic_atom": 0}]}, "structure": {"cell": {"a": 4.043, "c": 9.888}, "sites": [["Ca", "2g", 0, 0.5, 0.2501], ["Mn", "1a", 0, 0, 0], ["Rh", "1c", 0.5, 0.5, 0.5], ["Rh", "1d", 0, 0, 0.5], ["Rh", "2g", 0, 0.5, 0.8638], ["P", "1b", 0.5, 0.5, 0], ["P", "2g", 0, 0.5, 0.6335]], "relaxed_in": "r²SCAN", "starting_structure": "a calculated one from the Alexandria database"}, "ground_state": {"method": "r²SCAN", "program": "dft", "energy_above_hull_meV_per_atom": 30}, "notes_on_the_results": {"notes": ["By their coarse meshes of k-points, the list's energies can be several meV off.", "Spins are opposed in all of the Mn–Mn pairs at 4.04 Å and in none at 5.72 Å. The spins form alternating (111) layers, 2.7 Å apart.", "This is the lowest state found from seven collinear starts. The list's distances and energies, per Mn, are from rougher runs with fewer k-points, on the structure relaxed from parallel spins. With the two compared states relaxed and with the full k-points, this state lies 240 meV per Mn below parallel spins. The list leaves out further states, from −61 up."]}}